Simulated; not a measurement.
{"formula": "CdGeAsP", "space_group": "Cc", "property": "band gap under pressure", "method": {"name": "r²SCAN, from cells of slightly less and more volume with the shape and atoms relaxed, at 0 K", "program": "dft", "known_error": "In our tests of r²SCAN on nine mostly stiff crystals without moments, the gap's dE/d ln V was on average 1.0 eV from the measured one and its dE/dP 7 meV per GPa, though a soft crystal's error per GPa can be many times that."}, "values": {"gap_slope_with_pressure_meV_per_GPa": 90.7, "gap_slope_with_log_volume_eV": -6.11, "least_direct_gap_slope_with_log_volume_eV": -6.11, "hydrostatic_bulk_modulus_GPa": 67.4}, "structure": {"cell": {"a": 8.302, "b": 8.304, "c": 6.871, "beta": 126.49}, "sites": [["Cd", "4a", 0, 0.1343, 0], ["Ge", "4a", 0.0128, 0.3795, 0.5005], ["As", "4a", 0.1481, 0.1378, 0.7493], ["P", "4a", 0.1182, 0.3931, 0.2513]], "relaxed_in": "r²SCAN", "starting_structure": "a calculated one from the Open Quantum Materials Database"}, "ground_state": {"method": "r²SCAN", "program": "dft", "energy_above_hull_meV_per_atom": 3, "band_gap_eV": 0.65, "magnetic_order": "none"}, "notes_on_the_results": {"notes": ["With 2% less and more volume (steps of 0.02 in ln V), and the shape and atoms relaxed, the pressure changes by +1.41 and −1.29 GPa, which is a bulk modulus of 67.4 GPa. Each 1% of volume changes a by 0.31%, b by 0.31% and c by 0.35%, and the angles too.", "The r²SCAN gap changes by +124 meV when squeezed and by −121 meV when stretched, so dE/d ln V is −6.11 eV and dE/dP is 90.7 meV per GPa.", "The gap stays direct, so the least direct gap has nearly the same slope.", "The remaining notes are on the crystal's structure and ground state.", "At its size, the gap in r²SCAN is typically 20 to 40% too narrow, by our tests, and can be under half the real one."]}, "run_times": {"this_property": ["r²SCAN relaxation in a fixed cell, 9 runs (8 atoms, 200 k-points): from 10 s (1 step) to 25 s (4 steps) on 16 vCPUs (AMD EPYC), summing to 2.4 min.", "r²SCAN single point with band energies, 3 runs (8 atoms, bands at 73 k-points): from 30 s to 33 s (both of those: 128 k-points) on 4 vCPUs (AMD EPYC), summing to 95 s.", "Together these used 44 vCPU-minutes."]}}